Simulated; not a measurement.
{"formula": "Sc3Rh2IrSn3", "space_group": "P-62m", "property": "orbital make-up of the electronic states", "method": {"name": "r²SCAN, with Löwdin's projections of the states", "program": "our DFT code", "known_error": "In our tests on 61 crystals, our DFT code and VASP agreed within 0.05 eV on a centre and 1 point on a share nine times in ten, but another choice of orbitals often changes a share by 10 to 60% of itself, and typically moves a centre by 0.1 eV, or by 0.3 for an early metal's d and 0.7 for a metal's p."}, "notes": ["Our DFT code projects the states on free atoms' orbitals, made orthogonal by Löwdin's method, and our own script averages over energy, so counts and shares are approximate.", "A shell's centre is the mean energy of the middle 80% of its filled states, over all its element's atoms, and its marks are the means around their 10% and 90% points. Its count includes its share of the bonds, so a formally empty shell has one too.", "Energies are from the Fermi level, and states are counted down to −12 eV, or −17 for Sc 3d, Sn 5s and Sn 5p. A shell may have gaps between its marks, so its centre is a mean and needn't be a level. Weight in a distant band can pull a mark far out, and the centre too.", "Densities of states are of both spins, and are converged to about 5%, except beside narrow peaks and in dips. Those at the Fermi level are averaged over about 0.1 eV, so beside a steep edge they take in its tail.", "The rest of the states lies in shells that aren't named, such as most elements' outer s, or in no orbital, as between the atoms. Most metals' empty p shells aren't projected on, so their neighbours' counts and shares take in part of that weight.", "The d shell of Sc is wide enough to take in part of the neighbours' states, so its weight in the filled states and at the Fermi level can be too high.", "These states are calculated without spin–orbit coupling, which would split Ir 5d and Sn 5p."], "structure": {"cell": {"a": 7.456, "c": 3.533}, "sites": [["Sc", "3f", 0.393, 0, 0], ["Rh", "2d", "1/3", "2/3", 0.5], ["Ir", "1a", 0, 0, 0], ["Sn", "3g", 0.7244, 0, 0.5]], "relaxed_in": "r²SCAN", "starting_structure": "a calculated one from the Open Quantum Materials Database"}, "values": {"filled_shells": {"Sc 3d": {"electrons_per_atom": 1.8, "centre_eV": -2.04, "lower_mark_eV": -5.3, "upper_mark_eV": -0.3}, "Rh 4d": {"electrons_per_atom": 8.5, "centre_eV": -2.3, "lower_mark_eV": -3.6, "upper_mark_eV": -1.1}, "Ir 5d": {"electrons_per_atom": 8.2, "centre_eV": -2.85, "lower_mark_eV": -5.0, "upper_mark_eV": -1.1}, "Sn 5s": {"electrons_per_atom": 1.4, "centre_eV": -7.97, "lower_mark_eV": -9.7, "upper_mark_eV": -3.6}, "Sn 5p": {"electrons_per_atom": 2.9, "centre_eV": -3.15, "lower_mark_eV": -5.8, "upper_mark_eV": -0.5}}, "states_at_the_fermi_level_per_eV_per_atom": 0.6, "mean_states_per_eV_per_atom_in_ranges_from_the_fermi_level": {"−1.5 to 0 eV": 0.67, "−0.3 to 0 eV": 0.7, "0 to 0.3 eV": 0.45, "0 to 1.5 eV": 0.37}, "shares_at_the_fermi_level_percent": {"Sc 3d": 33, "Sn 5p": 30, "Rh 4d": 19, "Ir 5d": 10, "Sn 5s": 1, "the rest": 7}, "states_at_the_fermi_level_per_eV_per_atom_of_its_element": {"Sc 3d": 0.6, "Rh 4d": 0.52, "Ir 5d": 0.54, "Sn 5s": 0.017, "Sn 5p": 0.53}}, "ground_state": {"method": "r²SCAN", "program": "our DFT code", "energy_above_hull_meV_per_atom": 32, "magnetic_order": "none"}, "notes_on_the_results": {"notes": ["Within 1.5 eV of the Fermi level the density of states, per eV and atom and averaged over about 0.1 eV, is highest (1.04) at the upper end of that range. Within 1.5 eV of the Fermi level it is lowest (0.20) at +0.70 eV."]}, "run_times": {"this_property": ["Our DFT code, r²SCAN single point with density of states (9 atoms, 360 k-points, 1,900-point k-mesh for the density of states): 22 s on 16 vCPUs (AMD EPYC)."]}}